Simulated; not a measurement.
{"material": "amorphous Ni₆₀Nb₃₁Mo₉", "family": "amorphous metals", "design": {"base": "Ni", "second": "Nb", "second_percent": 31, "third": "Mo", "third_percent": 9, "fourth": null, "fourth_percent": 0}, "nominal_atomic_percent": {"Mo": 9.0, "Nb": 31.0, "Ni": 60.0}, "method": "One cell of this glass, which learned potentials quenched from the melt and DFT then relaxed. One cell's values scatter about the glass's. So fast a quench leaves more disorder than a real glass has, and the composition may really crystallise or unmix. VASP then calculated the cells in r²SCAN at one k-point, without spin. A cell counts as relaxed if no force is over 0.15 eV/Å. For the moduli, our DFT code relaxed the atoms of this cell further, to a tolerance of 0.01 eV/Å, in r²SCAN at one k-point, at VASP's volume and with spin treated as in VASP. No atom moved by more than 0.07 Å. Our DFT code then relaxed the atoms again under each of six strains, at ±1%. A cell gives no moduli if an atom then moves by over 0.15 Å. One k-point is coarse for a metal, so a finer mesh could move the moduli either way. The moduli are Voigt's averages, an upper bound. Neighbours are counted within the mean of their solid-angle shells, and their means are over the atoms. The mean bond length averages each kind of bond's median. The formation energy is from the elements' crystals and molecules, whose runs had their own cutoff and k-meshes, with no correction.", "check_against_measurements": {"summary": "Against measurements on amorphous metals, this method's mean error, and its root-mean-square error in a change, were: density 3% high and 9% (31 cases); Young's modulus 9% low and 17% (58 cases, and 2 with no value). Over amorphous materials of all sorts, they were 1% high and 2% for 50 bond lengths, and 1% high and 13% for 53 coordination numbers. No formation energy or thermal conductivity was compared. Magnetisations were compared almost only for alloys rich in Fe, Co and Ni. The spins start parallel, so a dilute alloy can keep a moment here and really be no ferromagnet, as Co₄₅Y₅₅ did, with 0.12 T. Moduli for which DFT relaxed the atoms under strain, as here, weren't compared with measurements. In those that were, a learned potential proposed how the atoms shift, which relaxes them less fully, and so gives stiffer values. So this record's method is probably further below measured moduli, on average, than that comparison shows.", "properties": {"density": {"bar": "missed, with an error in a change of 9%, against a bar of 5.5% and 80% for predicting no change", "least_change_taken_as_resolved": "10%"}, "Young's modulus": {"bar": "unchecked", "least_change_taken_as_resolved": "22%"}}}, "atoms_in_the_cell": {"Mo": 9, "Nb": 32, "Ni": 61}, "density_g_per_cm3": 9.019, "youngs_modulus_gpa": 124.177, "mean_coordination": 11.941, "mean_bond_length_angstrom": 2.66, "formation_energy_ev_per_atom": -0.052, "bulk_modulus_gpa": 210.807, "shear_modulus_gpa": 44.291, "failures": [], "structure_from_the_learned_potential": {"cubic_cell_side_angstrom": 11.104, "positions_angstrom": {"Mo": [[0.27, 0.179, 4.57], [2.982, 4.642, 6.968], [2.098, 8.427, 10.269], [9.031, 4.513, 4.436], [5.769, 7.364, 4.493], [8.411, 7.158, 3.605], [2.613, 10.706, 3.4], [7.297, 8.529, 5.97], [3.598, 1.35, 1.712]], "Nb": [[2.753, 9.478, 8.019], [7.435, 4.403, 7.992], [5.332, 1.013, 3.623], [8.381, 5.831, 1.101], [8.72, 1.139, 4.125], [9.278, 2.488, 6.371], [4.101, 10.477, 10.587], [10.445, 10.149, 2.357], [6.748, 3.323, 4.686], [7.317, 9.734, 3.149], [1.796, 7.107, 5.827], [0.235, 6.375, 0.213], [4.14, 0.426, 6.198], [5.595, 6.547, 7.496], [4.575, 9.393, 2.287], [0.775, 0.57, 7.156], [6.206, 3.328, 1.45], [3.405, 2.722, 9.645], [0.132, 7.443, 8.28], [4.184, 6.04, 2.691], [7.474, 0.021, 7.802], [6.577, 8.774, 0.028], [3.859, 5.735, 9.893], [1.749, 3.846, 2.251], [10.4, 3.508, 0.209], [0.792, 4.832, 8.613], [9.942, 7.158, 5.657], [2.196, 2.177, 4.625], [10.871, 0.504, 10.753], [9.053, 7.851, 9.953], [0.441, 4.692, 5.081], [1.928, 8.354, 1.801]], "Ni": [[4.997, 3.567, 7.764], [6.999, 2.194, 9.009], [8.352, 6.796, 7.738], [2.77, 2.125, 7.403], [9.841, 4.96, 7.095], [6.393, 7.462, 2.071], [5.374, 1.787, 10.824], [10.887, 9.044, 0.174], [3.209, 8.072, 4.02], [4.924, 9.71, 4.744], [9.46, 11.026, 6.305], [8.619, 3.506, 2.193], [0.764, 2.394, 9.206], [9.476, 3.174, 8.873], [8.498, 1.656, 10.79], [8.853, 10.249, 9.781], [3.888, 3.915, 0.781], [4.677, 8.171, 9.236], [5.912, 11.082, 1.235], [0.143, 9.884, 8.916], [6.879, 6.31, 9.751], [7.396, 5.807, 5.698], [5.786, 5.662, 0.681], [7.92, 4.002, 10.621], [4.789, 0.858, 8.55], [6.862, 11.015, 5.421], [9.239, 9.065, 7.608], [6.399, 1.987, 6.668], [4.302, 7.711, 0.503], [0.579, 3.063, 6.879], [5.64, 4.079, 9.987], [9.471, 9.461, 4.577], [9.849, 1.483, 1.732], [10.577, 4.999, 2.441], [9.793, 0.917, 8.496], [1.847, 10.643, 0.786], [10.754, 2.757, 3.659], [8.709, 8.376, 1.343], [4.375, 3.455, 3.214], [8.37, 10.701, 0.903], [7.481, 1.4, 2.11], [1.703, 1.996, 0.244], [1.482, 6.313, 3.264], [1.72, 4.252, 10.769], [4.355, 2.871, 5.567], [5.053, 5.162, 5.369], [2.778, 6.919, 8.112], [7.037, 8.656, 8.662], [1.046, 1.284, 2.357], [0.205, 9.268, 6.447], [5.386, 9.749, 7.353], [4.051, 8.007, 6.315], [9.555, 5.495, 9.565], [6.577, 11.022, 10.036], [2.34, 9.794, 5.632], [2.867, 4.763, 4.528], [10.622, 7.465, 2.379], [2.119, 0.39, 9.432], [6.682, 5.251, 3.116], [0.731, 8.711, 4.091], [2.564, 6.054, 0.877]]}}, "structure_relaxed_by_dft": {"cubic_cell_side_angstrom": 11.094, "positions_angstrom": {"Mo": [[0.255, 0.147, 4.534], [3.059, 4.728, 7.008], [2.179, 8.487, 10.281], [8.979, 4.439, 4.488], [5.778, 7.511, 4.494], [8.362, 7.128, 3.615], [2.502, 10.689, 3.318], [7.484, 8.501, 6.002], [3.623, 1.417, 1.651]], "Nb": [[2.74, 9.399, 7.974], [7.511, 4.413, 7.977], [5.239, 1.03, 3.662], [8.381, 5.834, 1.101], [8.513, 0.987, 4.405], [9.452, 2.504, 6.401], [4.159, 10.514, 10.516], [10.421, 10.161, 2.332], [6.694, 3.386, 4.754], [7.283, 9.772, 3.142], [1.649, 7.091, 5.838], [0.227, 6.285, 0.306], [4.089, 0.393, 6.204], [5.644, 6.654, 7.485], [4.476, 9.425, 2.177], [0.886, 0.62, 7.095], [6.201, 3.327, 1.49], [3.482, 2.727, 9.624], [0.143, 7.489, 8.405], [4.195, 6.06, 2.708], [7.497, 11.068, 7.685], [6.575, 8.826, 0.062], [3.925, 5.701, 9.84], [1.753, 3.869, 2.211], [10.429, 3.489, 0.285], [0.801, 4.848, 8.667], [9.922, 7.13, 5.653], [2.181, 2.174, 4.583], [10.832, 0.564, 10.785], [9.018, 7.822, 10.012], [0.419, 4.65, 4.99], [1.84, 8.307, 1.758]], "Ni": [[5.107, 3.599, 7.683], [7.06, 2.174, 8.875], [8.39, 6.797, 7.767], [2.852, 2.181, 7.386], [9.922, 4.988, 7.128], [6.408, 7.452, 2.052], [5.504, 1.831, 10.759], [10.917, 9.02, 0.118], [3.091, 7.994, 3.948], [4.621, 9.666, 4.665], [9.628, 10.985, 6.38], [8.584, 3.501, 2.23], [0.769, 2.379, 9.146], [9.464, 3.114, 8.984], [8.362, 1.721, 10.886], [8.894, 10.232, 9.826], [3.91, 3.917, 0.79], [4.72, 8.169, 9.269], [5.91, 0.074, 1.239], [0.216, 9.95, 8.887], [6.857, 6.303, 9.73], [7.361, 5.851, 5.713], [5.806, 5.651, 0.677], [7.908, 4.02, 10.642], [4.852, 0.827, 8.499], [6.568, 10.752, 5.43], [9.291, 9.057, 7.667], [6.368, 1.848, 6.538], [4.306, 7.706, 0.495], [0.772, 3.15, 6.836], [5.696, 4.074, 9.931], [9.497, 9.442, 4.592], [9.754, 1.447, 1.824], [10.509, 4.963, 2.493], [9.796, 0.89, 8.517], [1.852, 10.631, 0.747], [10.687, 2.664, 3.682], [8.736, 8.437, 1.35], [4.303, 3.459, 3.198], [8.32, 10.739, 0.919], [7.454, 1.408, 2.292], [1.755, 1.965, 0.185], [1.445, 6.257, 3.177], [1.774, 4.213, 10.74], [4.291, 2.946, 5.537], [5.017, 5.262, 5.342], [2.736, 6.902, 8.14], [7.045, 8.707, 8.679], [0.997, 1.32, 2.285], [0.229, 9.238, 6.458], [5.326, 9.549, 7.246], [3.921, 7.781, 6.178], [9.541, 5.476, 9.576], [6.635, 11.032, 9.993], [2.322, 9.752, 5.578], [2.845, 4.822, 4.534], [10.551, 7.429, 2.414], [2.193, 0.394, 9.395], [6.644, 5.257, 3.157], [0.684, 8.695, 4.061], [2.604, 6.054, 0.811]]}}, "run_times": ["tight r²SCAN relaxation in our DFT code, 6 runs (98 to 102 atoms): 38 to 52 s each on 16 vCPUs (AMD EPYC).", "r²SCAN relaxations in our DFT code at a strain of each sign, 25 runs (98 to 102 atoms): 60 to 250 s each on 16 vCPUs (AMD EPYC, Intel Xeon)."]}